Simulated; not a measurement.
{"formula": "Ni2IrPdSi2", "space_group": "P4mm", "property": "orbital make-up of the electronic states", "method": {"name": "r²SCAN, with Löwdin's projections of the states", "program": "our DFT code", "known_error": "In our tests on 61 crystals, our DFT code and VASP agreed within 0.05 eV on a centre and 1 point on a share nine times in ten, but another choice of orbitals often changes a share by 10 to 60% of itself, and typically moves a centre by 0.1 eV, or by 0.3 for an early metal's d and 0.7 for a metal's p."}, "notes": ["Our DFT code projects the states on free atoms' orbitals, made orthogonal by Löwdin's method, and our own script averages over energy, so counts and shares are approximate.", "A shell's centre is the mean energy of the middle 80% of its filled states, over all its element's atoms, and its marks are the means around their 10% and 90% points. Its count includes its share of the bonds, so a formally empty shell has one too.", "Energies are from the Fermi level, and states are counted down to −12 eV, or −17 for Si 3p. A shell may have gaps between its marks, so its centre is a mean and needn't be a level. Weight in a distant band can pull a mark far out, and the centre too.", "Densities of states are of both spins, and are converged to about 5%, except beside narrow peaks and in dips. Those at the Fermi level are averaged over about 0.1 eV, so beside a steep edge they take in its tail.", "The rest of the states lies in shells that aren't named, such as most elements' outer s, or in no orbital, as between the atoms. Most metals' empty p shells aren't projected on, so their neighbours' counts and shares take in part of that weight.", "These states are calculated without spin–orbit coupling, which would split Ir 5d."], "structure": {"cell": {"a": 3.497, "c": 6.052}, "sites": [["Ni", "2c", 0.5, 0, 0], ["Ir", "1a", 0, 0, 0.3596], ["Pd", "1b", 0.5, 0.5, 0.6378], ["Si", "1a", 0, 0, 0.7519], ["Si", "1b", 0.5, 0.5, 0.248]], "relaxed_in": "r²SCAN", "starting_structure": "a calculated one from the Open Quantum Materials Database"}, "values": {"filled_shells": {"Ni 3d": {"electrons_per_atom": 8.9, "centre_eV": -2.24, "lower_mark_eV": -4.5, "upper_mark_eV": -0.8}, "Ir 5d": {"electrons_per_atom": 8.2, "centre_eV": -2.92, "lower_mark_eV": -5.9, "upper_mark_eV": -0.7}, "Pd 4d": {"electrons_per_atom": 9.3, "centre_eV": -3.8, "lower_mark_eV": -6.0, "upper_mark_eV": -1.6}, "Si 3p": {"electrons_per_atom": 2.9, "centre_eV": -4.82, "lower_mark_eV": -7.2, "upper_mark_eV": -1.7}}, "states_at_the_fermi_level_per_eV_per_atom": 0.33, "mean_states_per_eV_per_atom_in_ranges_from_the_fermi_level": {"−1.5 to 0 eV": 1.11, "−0.3 to 0 eV": 0.41, "0 to 0.3 eV": 0.29, "0 to 1.5 eV": 0.21}, "shares_at_the_fermi_level_percent": {"Ni 3d": 43, "Ir 5d": 24, "Si 3p": 19, "Pd 4d": 5, "the rest": 10}, "states_at_the_fermi_level_per_eV_per_atom_of_its_element": {"Ni 3d": 0.43, "Ir 5d": 0.47, "Pd 4d": 0.1, "Si 3p": 0.19}}, "ground_state": {"method": "r²SCAN", "program": "our DFT code", "energy_above_hull_meV_per_atom": 18, "magnetic_order": "none"}, "notes_on_the_results": {"notes": ["Within 1.5 eV of the Fermi level the density of states, per eV and atom and averaged over about 0.1 eV, is highest (2.20) at −1.25 eV. It stays above half of that from −1.98 to −1.07 eV, which reaches beyond those 1.5 eV. Within 1.5 eV of the Fermi level it is lowest (0.10) at +0.75 eV."]}, "run_times": {"this_property": ["Our DFT code, r²SCAN single point with density of states (6 atoms, 600 k-points, 3,971-point k-mesh for the density of states): 41 s on 4 vCPUs (AMD EPYC)."]}}